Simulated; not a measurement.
{"formula": "Na4SeS", "space_group": "I4_1/amd", "property": "electric field gradients and quadrupole couplings", "method": {"name": "r²SCAN+rVV10", "program": "dft", "known_error": "In our tests on 74 crystals, 83 quadrupole couplings of various elements lay typically 10% from the measured ones, and within 25% four times in five, though small ones can be far off."}, "notes": ["The gradients are for atoms at rest. Vzz is the tensor's principal value of largest size. A coupling is the size of eQVzz/h, for the isotope's tabulated quadrupole moment Q (Stone, IAEA, INDC(NDS)-0833, 2021).", "The remaining notes are on the crystal's structure and ground state.", "The gap in r²SCAN+rVV10 is typically 20 to 30% too narrow, by our tests."], "structure": {"origin_choice": 2, "cell": {"a": 6.621, "c": 13.215}, "sites": [["Na", "16f", 0.2584, 0, 0], ["Se", "4a", 0, 0.75, 0.125], ["S", "4b", 0, 0.25, 0.375]], "relaxed_in": "r²SCAN+rVV10", "starting_structure": "a calculated one from the Alexandria database"}, "values": {"sites": {"Na": {"Vzz_1e21_V_per_m2": -0.097, "asymmetry": 0.77, "Vzz_axis": "at 34° to its shortest bond (to S)", "isotope": "23Na", "quadrupole_coupling_size_MHz": 0.244, "highest_NQR_line_MHz": 0.134}, "Se": {"Vzz_1e21_V_per_m2": -0.59, "asymmetry": 0.0}, "S": {"Vzz_1e21_V_per_m2": 0.23, "asymmetry": 0.0, "isotope": "33S", "quadrupole_coupling_size_MHz": 0.391, "highest_NQR_line_MHz": 0.196}}}, "ground_state": {"method": "r²SCAN+rVV10", "program": "dft", "energy_above_hull_meV_per_atom": 3, "magnetic_order": "none"}, "run_times": {"this_property": ["r²SCAN+rVV10 single point with electric field gradients (12 atoms, 147 k-points): 23 s on 4 vCPUs (Intel Xeon)."]}}